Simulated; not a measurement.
{"formula": "BaSr2O3", "space_group": "P-3m1", "property": "point defect", "of": {"defect": "Ba vacancy"}, "method": {"name": "HSE06 supercell at one k-point, with the atoms held where r²SCAN left them after a search in PBEsol, and corrected for its size", "program": "VASP 6.6.1, with our DFT code for the band gap and the permittivities, and pydefect 0.10.1 for the correction", "known_error": "This sort of defect wasn't checked systematically, but donors' levels deeper than 0.1 eV were 0.3 eV from measured ones on average, and anion vacancies' 0.5 eV; it binds localised holes less deeply than our study in r²SCAN, by up to 2 eV in the widest gaps."}, "notes": ["Charges from +2 to −2 were calculated, in a supercell of 54 atoms whose images lie 11.2 Å apart. There, at one mean-value k-point, away from Γ, VASP relaxed 18 defect structures with PBEsol, and then, with r²SCAN, the best at each charge that the defect held. A relaxation stops, often at its first step in the second functional, once it is predicted to gain under 4 meV more in the first or 8 meV in the second, and that gain is counted. One that runs out of steps may have up to 50 meV left. The size correction (after Kumagai and Oba) uses a static permittivity of 23 to 25 by axis.", "Only the nearest neighbours are listed, so longer bonds may be left out.", "The remaining notes are on the crystal's structure and ground state.", "The gap in r²SCAN is typically 20 to 30% too narrow, by our tests."], "caution": "Some of these results are doubtful; see the notes after them.", "structure": {"cell": {"a": 3.731, "c": 9.195}, "sites": [["Ba", "1a", 0, 0, 0], ["Sr", "2d", "1/3", "2/3", 0.3404], ["O", "1b", 0, 0, 0.5], ["O", "2d", "1/3", "2/3", 0.8189]], "relaxed_in": "r²SCAN", "starting_structure": "a calculated one from the Open Quantum Materials Database"}, "values": {"host_band_gap_eV": 4.16, "stable_charges": [0, -2], "further_charges_may_be_stable": true, "transition_levels": [{"charges": "0/-2", "above_valence_band_eV": 0.81, "below_conduction_band_eV": 3.35}]}, "ground_state": {"method": "r²SCAN", "program": "our DFT code", "energy_above_hull_meV_per_atom": 20, "magnetic_order": "none"}, "notes_on_the_results": {"notes": ["VASP then ran HSE06 on three of the defect's structures and on the perfect cell, with the atoms held. Those are the states that were stable in r²SCAN or might become so, and the hybrid hasn't tested any other charge. The valence-band top is the perfect cell's highest level, moved by r²SCAN's step from its k-point to the true top, and the gap of 4.2 eV is HSE06's by our DFT code.", "As the Fermi level rises through the gap, the defect's charge goes from 0 to −2. (0/−2) lies 0.81 eV above the valence-band top and 3.35 eV below the conduction-band bottom. It takes more than one electron at once (negative U), and there the charge −1 lies 0.13 eV higher. No positive state was found to be stable in the gap.", "Counting from the valence-band top, the study from r²SCAN's energies, in the same gap, has (0/−1) unsettled at 0.43 eV; (−1/−2) at 1.05 eV. That study's energy at a charge of −1 isn't plain r²SCAN's, whose self-interaction tends to spread a carrier. The trapped hole's energy is taken from its orbital, as calculated in the same structure without that carrier.", "At a charge of −2, its 6 nearest O (at first 2.72 Å away) move about 0.2 Å outwards. At a charge of 0, one O atom nearby moves 2.9 Å, into the empty site, and then has 1 O at 1.49 Å.", "At a charge of 0, HSE06 leaves a force of 0.7 eV/Å, net of any in the perfect cell, on an atom, so that state might gain up to some tenths of an eV by relaxing. With self-interaction taken out, the study in r²SCAN traps a hole 1.05 eV from the valence-band top, at a charge of −1. Methods can differ by half an eV or more on such a carrier, even on one structure.", "At a charge of 0 or above, the vacancy's holes can bond the anions around it in many ways. So further starting structures brought those anions together, or moved one towards the empty site. The most promising new structures, if any, were also relaxed in r²SCAN, and count where it finds them clearly lower. A still lower one isn't ruled out. At a charge of +1, r²SCAN's own state would be stable. It is left out, since this method can't put a further hole's energy on the same footing as the trapped first one's, so the defect may well turn positive.", "HSE06 often makes so wide a gap too narrow, by a few tenths of an eV or, in the widest, by over 2 eV, so levels may lie further from one edge or both than is given, and one just inside the true gap may be missed."]}, "run_times": {"this_property": ["Our DFT code, r²SCAN single point (6 atoms, 72 k-points): 3 s on 4 vCPUs (Intel Xeon 6975P-C).", "Our DFT code, HSE06 single point with band energies (6 atoms, 50 k-points, bands at 1 k-point): 14 s on 16 vCPUs (AMD EPYC).", "Our DFT code, r²SCAN single point with band energies (6 atoms, 243 k-points, bands at 4 k-points): 5 s on 4 vCPUs (Intel Xeon 6975P-C).", "Our DFT code, r²SCAN DFPT Γ-point phonons, permittivity and Born charges with their ground state (6 atoms, 72 k-points, further k-points of its own for the field's response): 23 s on 4 vCPUs (Intel Xeon Platinum 8488C).", "pydefect, finite-size charge corrections, 22 runs: 2 to 4 s each on 4 vCPUs, summing to 53 s.", "Its runs, timed or not, include those on the perfect crystal, and the semilocal search for the defect's structures."]}}